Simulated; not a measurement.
{"formula": "Sc3Rh2", "space_group": "P4/mmm", "property": "magnetic ground state among collinear orders", "method": {"name": "r²SCAN", "program": "dft", "known_error": "On metals with no moment on V to Ni or in an f shell in our tests, it told rightly whether a magnet has a net moment or is an antiferromagnet in 4 of 7, gave moments to 7 of 18 that have no magnetic order, and made weak magnets' moments several times too large. Its competing phases and elements may have used any of our builds. Put on one zero, their energies agreed within 0.13 meV per atom in nine of ten, but about one magnetic run in fifty ended in another state."}, "notes": ["The moments are spins alone, and a site's is that within a sphere whose radius is about 0.4 of its atom's shortest bond.", "A label such as Sc2 counts that element's sites, in the structure's order.", "The polarisation is averaged over about 0.1 eV.", "r²SCAN can give a metal moments that are too large, or that the real one lacks, and can choose the wrong order."], "caution": "Some of these results are doubtful; see the notes after them.", "values": {"magnetic_order": "ferromagnetic", "kind_of_order_is_decided_in_this_method": false, "net_moment_μB_per_formula_unit": 1.08, "magnetisation_T": 0.14, "site_moments_μB": {"Sc2": 0.78, "Sc4": 0.22, "Rh1": 0.03, "Rh2": 0.11}, "spin_polarisation_at_fermi_level_percent": 33, "list_of_orders": [{"order": "parallel spins", "energy_meV_per_magnetic_atom": 0}, {"order": "spins opposed in none of the Sc2–Sc2 pairs at 3.22 Å, none at 4.56 Å and all at 17.57 Å", "energy_meV_per_magnetic_atom": 7.9}, {"order": "spins opposed in 1/4 of the Sc2–Sc2 pairs at 3.22 Å, half at 4.56 Å and none at 17.57 Å", "energy_meV_per_magnetic_atom": 45}, {"order": "spins opposed in half of the Sc2–Sc2 pairs at 3.22 Å, half at 4.56 Å and none at 17.57 Å (0.6 μB on Sc)", "energy_meV_per_magnetic_atom": 76}]}, "structure": {"cell": {"a": 3.222, "c": 17.566}, "sites": [["Sc", "1a", 0, 0, 0], ["Sc", "1d", 0.5, 0.5, 0.5], ["Sc", "2g", 0, 0, 0.1829], ["Sc", "2g", 0, 0, 0.3644], ["Rh", "2h", 0.5, 0.5, 0.0915], ["Rh", "2h", 0.5, 0.5, 0.2755]], "relaxed_in": "r²SCAN", "starting_structure": "a calculated one from the Alexandria database"}, "ground_state": {"method": "r²SCAN", "program": "dft", "energy_above_hull_meV_per_atom": 32}, "notes_on_the_results": {"notes": ["By their coarse meshes of k-points, the list's energies can be several meV off.", "The magnetic order is undecided, since the lowest states are too close to rank with confidence. One of them has opposed spins and no net moment, and the values are for another.", "This is the lowest state found from nine collinear starts. The list's distances and energies, per magnetic atom, are from rougher runs with fewer k-points, on the structure relaxed from parallel spins. With the full k-points, and relaxed only where that promised a gain, the best other state lies 2.1 meV per magnetic atom higher. The list leaves out further states, from +95 up. The atoms that count as magnetic here are 1/6 of the Sc."]}}